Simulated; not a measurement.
{"formula": "Y3Co2Cu", "space_group": "P4/mmm", "property": "altermagnetism and spin splitting", "method": {"name": "r²SCAN", "program": "dft", "known_error": "Its classing of a given order agreed with a second analysis for all 137 antiferromagnets in our tests, so it is as sure as the calculated order and structure."}, "notes": ["The remaining notes are on the crystal's structure and ground state.", "r²SCAN puts the magnetic metals Cr, Fe and Co too low in energy beside many of their compounds, so one that has been made can seem unstable, most of all where that element is among its competing phases.", "r²SCAN can give a metal moments that are too large, or that the real one lacks, and can choose the wrong order."], "values": {"is_altermagnet": false, "largest_spin_moment_within_a_sphere_μB": 1.43}, "structure": {"cell": {"a": 3.405, "c": 10.334}, "sites": [["Y", "1a", 0, 0, 0], ["Y", "2g", 0, 0, 0.3249], ["Co", "2h", 0.5, 0.5, 0.1676], ["Cu", "1d", 0.5, 0.5, 0.5]], "relaxed_in": "r²SCAN", "starting_structure": "a calculated one from the Alexandria database"}, "ground_state": {"method": "r²SCAN", "program": "dft", "energy_above_hull_meV_per_atom": 16, "magnetic_order": "antiferromagnetic"}, "notes_on_the_results": {"notes": ["In the calculated order, spins are parallel out to 6.81 Å, and opposed in all of the Co–Co pairs at 6.87 Å and in none at 7.61 Å. The real crystal's pattern can be another.", "It isn't an altermagnet, since a translation takes one spin's atoms to the other's, which makes the two spins' bands the same at every k-point. None of the orders that were searched is one."]}}